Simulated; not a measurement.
{"formula": "PdC10N2H8Cl4", "space_group": "P-1", "property": "relaxed structure and formation energy", "method": {"name": "r²SCAN+rVV10", "program": "dft", "known_error": "On molecular and organic crystals with hydrogen in our tests, none with a Hubbard U, it put 14 formation energies 0.1 eV per atom below their measured enthalpies, and made volumes 5% too small, on average. Its competing phases and elements may have used any of our builds. Put on one zero, their energies agreed within 0.13 meV per atom in nine of ten, but about one magnetic run in fifty ended in another state."}, "notes": ["The hull is built from a list of measured and predicted phases of these elements, in the same method. Most of those were relaxed by a learned potential and then loosely by DFT, which in a few left the potential's cell as it was.", "In our tests the cohesive energies of 22 transition metals missed by 0.4 eV per atom on average, and a compound carries its elements' errors in proportion.", "The formation energy leaves out zero-point energy, which matters with so much hydrogen.", "The cohesive energy is relative to free atoms, and not to free molecules.", "An organic compound can lie far above the hull and still keep, since its bonds change only over high barriers.", "A label such as H1 counts that element's sites, in the structure's order.", "The formation energy is relative to N₂ molecules, H₂ molecules, fcc Pd (ferromagnetic in r²SCAN+rVV10, unlike the real metal; the moments lower that metal by about 10 meV per Pd atom), graphite and Cl₂ molecules.", "Our list of phases has no other structure of this formula, so none was compared.", "In a crystal of molecules, the gap in r²SCAN+rVV10 was typically 35 to 45% narrower than by G₀W₀ in our tests."], "structure": {"cell": {"a": 3.805, "b": 7.792, "c": 11.361, "alpha": 107.31, "beta": 91.93, "gamma": 98.23}, "sites": [["N", "2i", 0.0406, 0.0964, 0.8542], ["H", "2i", 0.013, 0.5202, 0.2181], ["H", "2i", 0.128, 0.6634, 0.0514], ["H", "2i", 0.2028, 0.8616, 0.7469], ["H", "2i", 0.3257, 0.9806, 0.5701], ["Pd", "1a", 0, 0, 0], ["C", "2i", 0.0236, 0.7352, 0.1365], ["C", "2i", 0.0394, 0.3429, 0.7701], ["C", "2i", 0.1575, 0.9967, 0.7497], ["C", "2i", 0.1731, 0.2414, 0.6641], ["C", "2i", 0.2269, 0.0648, 0.652], ["Cl", "2i", 0.2781, 0.3362, 0.5479], ["Cl", "2i", 0.3603, 0.2641, 0.1209]], "relaxed_in": "r²SCAN+rVV10", "before_relaxation": {"source": "a measured one from the Crystallography Open Database", "space_group": "P-1", "cell": {"a": 3.904, "b": 7.655, "c": 11.74, "alpha": 106.37, "beta": 90.14, "gamma": 98.92}, "sites": [["N", "2i", 0.0499, 0.097, 0.8567], ["H", "2i", 0.0093, 0.5361, 0.2231], ["H", "2i", 0.1093, 0.6645, 0.0677], ["H", "2i", 0.2119, 0.8762, 0.7502], ["H", "2i", 0.3176, 0.9902, 0.5888], ["Pd", "1a", 0, 0, 0], ["C", "2i", 0.0176, 0.7333, 0.138], ["C", "2i", 0.0401, 0.3439, 0.7704], ["C", "2i", 0.1702, 0.997, 0.7552], ["C", "2i", 0.1731, 0.2416, 0.6677], ["C", "2i", 0.234, 0.0634, 0.6593], ["Cl", "2i", 0.2679, 0.3339, 0.5507], ["Cl", "2i", 0.3599, 0.2628, 0.1103]]}}, "values": {"formation_energy_eV_per_atom": -0.15, "energy_above_hull_meV_per_atom": 279, "cohesive_energy_eV_per_atom": 4.75, "band_gap_eV": 2.19, "gap_is_direct": true, "least_direct_gap_eV": 2.19, "density_g_per_cm3": 2.12, "volume_Å3_per_atom": 12.69, "magnetic_order": "none", "dimensions_of_bonding": 0, "is_polar": false, "nearest_neighbours_Å": {"H–C": 1.08, "N–C": 1.34, "C–C": 1.38, "C–Cl": 1.73, "N–Pd": 2.01, "Pd–Cl": 2.32}, "neighbours": {"N": "2 C at 1.34 Å (120° apart) and 1 Pd at 2.01 Å", "H1, H2, H3 and H4": "1 C at 1.08 Å", "Pd": "2 N at 2.01 Å (180° apart) and 2 Cl at 2.32 Å [PdN₂Cl₂ square]", "C1 and C3": "1 H at 1.08 Å, 1 N at 1.34 Å and 1 C at 1.38 Å (N–C–C 122°)", "C2 and C5": "1 H at 1.08 Å and 2 C at 1.38 to 1.39 Å (C–C–C 118°)", "C4": "2 C at 1.39 Å (120° apart) and 1 Cl at 1.73 Å", "Cl1": "1 C at 1.73 Å", "Cl2": "1 Pd at 2.32 Å"}, "shortest_distances_of_other_pairs_Å": {"Pd–Pd": 3.8}, "lowest_mixture_of_other_formulas": [{"formula": "(NH4)2PdCl4", "space_group": "P422", "share_of_atoms": 0.6, "formation_energy_eV_per_atom": -0.715, "structure_is_from": "our own calculations"}, {"formula": "C", "share_of_atoms": 0.4}], "energy_above_that_mixture_meV_per_atom": 279}, "measured": ["Measured at 150 K: a = 3.904 Å, b = 7.655 Å, c = 11.740 Å, α = 106.37°, β = 90.14° and γ = 98.92° (Zordan and Brammer, Crystal Growth & Design, 2006; COD 4508642). The relaxed volume is 4.5% smaller. In the measured cell, the relaxed fractional coordinates put every atom but H within 0.13 Å of its measured place, and every H within 0.22 Å. A measured place of H is often rough, above all where it was found with X-rays, which hardly see H and put it too near the atom that it is bonded to.", "Measured: volume 13.29 Å³/atom (150 K, diffraction)."], "notes_on_the_results": {"notes": ["DFT reaches this structure both by itself and after a learned potential has taken the relaxation's first steps. No distortion of lower symmetry was looked for, except any that an order of spins or orbitals brings, so the crystal may be unstable against one.", "The strongest bonds, judged by their lengths, form separate PdC₁₀N₂H₈Cl₄ groups, and the shortest contact between those is H–H at 2.17 Å. Between atoms other than H it is Cl–Cl at 3.33 Å.", "No moments survive from a start with parallel spins.", "The band gap is direct, at the zone-boundary point k = (0.5, −0.5, 0.5). Here k is in the reciprocal axes of the conventional cell."]}, "run_times": {"relaxation_and_ground_state": ["The learned potential PET-MAD, first guess at the structure, which DFT may not use (25 atoms): 16 s on 4 vCPUs (Intel Xeon).", "r²SCAN+rVV10 single point, 2 runs (25 atoms, 30 k-points, spin-polarised): 9 to 10 s each on 16 vCPUs (AMD EPYC).", "r²SCAN+rVV10 relaxation, 4 runs (25 atoms): from 8 s (36 k-points, 2 steps) to 16 s (30 k-points, 13 steps) on 16 vCPUs (AMD EPYC), summing to 47 s.", "r²SCAN+rVV10 single point with band energies, 2 runs (25 atoms, 36 k-points): 7 s (bands at 24 k-points) and 11 s (bands at 140 k-points) on 16 vCPUs (AMD EPYC).", "Together these used 23 vCPU-minutes."]}}